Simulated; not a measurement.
{"formula": "Co2Pd", "space_group": "Pnma", "property": "electric field gradients and quadrupole couplings", "method": {"name": "r²SCAN", "program": "our DFT code", "known_error": "In our tests on 74 crystals, none a known magnet or with a U, 83 quadrupole couplings lay typically 10% from the measured ones, but small ones can be far off, and in four salts with nearly degenerate d orbitals Fe's Mössbauer splittings were mostly 1.6 to 3 times too large."}, "notes": ["The gradients are for atoms at rest. Vzz is the tensor's principal value of largest size. A coupling is the size of eQVzz/h, for the isotope's tabulated quadrupole moment Q (Stone, IAEA, INDC(NDS)-0833, 2021). A site's number counts its element's sites in the structure's order.", "The gradient at Pd is what is left of large parts that cancel. In our repeats of gradients over 0.3 × 10²¹ V/m² that passed our other checks, our DFT code's and VASP's sizes differed by over a quarter at 3 of 36 sites of Pd and 12 of 55 of Pt.", "The gradients are those of the magnetic state, whose order, uneven filling of the orbitals or slight distortion can give a site a gradient or an asymmetry that the structure's symmetry forbids. Where it makes a site's atoms differ, the largest is given. An NQR line leaves out the hyperfine field of that order, which would split it.", "The remaining notes are on the crystal's structure and ground state.", "r²SCAN puts the magnetic metals Cr, Fe and Co too low in energy beside many of their compounds, so one that has been made can seem unstable, most of all where that element is among its competing phases.", "r²SCAN can give a metal moments that are too large, or that the real one lacks, and can choose the wrong order."], "caution": "Some of these results are doubtful; see the notes after them.", "values": {"sites": {"Co1": {"Vzz_1e21_V_per_m2": -1.81, "asymmetry": 0.1, "Vzz_axis": "at 28° to its shortest bond (to Co)", "isotope": "59Co", "quadrupole_coupling_size_MHz": 18.4, "highest_NQR_line_MHz": 3.93}, "Co2": {"Vzz_1e21_V_per_m2": 1.59, "asymmetry": 0.31, "Vzz_axis": "towards a neighbouring Co", "isotope": "59Co", "quadrupole_coupling_size_MHz": 16.2, "highest_NQR_line_MHz": 3.44}, "Pd": {"Vzz_1e21_V_per_m2": 0.99, "asymmetry": 0.35, "isotope": "105Pd", "quadrupole_coupling_size_MHz": 15.8, "highest_NQR_line_MHz": 4.62}}}, "structure": {"cell": {"a": 4.551, "b": 4.181, "c": 7.753}, "sites": [["Co", "4c", 0.1494, 0.25, 0.0013], ["Co", "4c", 0.1874, 0.25, 0.3248], ["Pd", "4c", 0.1457, 0.25, 0.6562]], "relaxed_in": "r²SCAN", "starting_structure": "a calculated one from the Alexandria database"}, "ground_state": {"method": "r²SCAN", "program": "our DFT code", "energy_above_hull_meV_per_atom": 68, "magnetic_order": "ferromagnetic"}, "notes_on_the_results": {"notes": ["By Löwdin's projections, Co1's d orbitals hold 7.70 electrons, and dxy + dx²−y² − (dxz + dyz)/2 − dz² is −0.07, with z along the axis of Vzz; Co2's d orbitals hold 7.71 electrons, and dxy + dx²−y² − (dxz + dyz)/2 − dz² is +0.03, with z along the axis of Vzz. These counts move charge from anions to cations, so they compare only between sites with like neighbours, and to about 0.03 electron. A positive imbalance makes Vzz more positive, but uneven p orbitals, which aren't counted, often outweigh it.", "At Pd, a coarser mesh of k-points may change the gradient by up to a quarter, or by 0.04 × 10²¹ V/m² where it is small."]}, "run_times": {"this_property": ["Our DFT code, r²SCAN single point with electric field gradients, 2 runs (12 atoms, spin-polarised): 60 s (630 k-points) and 1.9 min (1,274 k-points) on 16 vCPUs (AMD EPYC).", "Our DFT code, r²SCAN single point (12 atoms, 630 k-points, spin-polarised): 92 s on 16 vCPUs (AMD EPYC).", "Together these used 70 vCPU-minutes."]}}